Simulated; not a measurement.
{"property": "capture of carriers at a defect's level", "host": "α-Al₂O₃", "formula": "Al2O3", "space_group": "R-3c", "defect": "Si on a site of Al next to a vacancy of O", "symbol": "Si_Al–v_O", "level": "(0/-1)", "method": "Every value is calculated by DFT, and not measured, in our plane-wave PAW DFT code. Each is under its method's name: the screened hybrid HSE06; DD-r²SCAN, which is r²SCAN with a share of 1/ε∞ = 0.322 of unscreened exact exchange; the middle-range hybrid HISS; or plain r²SCAN, whose gap is too narrow. The cell has 190 sites, on r²SCAN's lattice, with one mean-value k-point and smooth cutoffs centred on 510 eV (HSE06 and HISS) and 540 eV (DD-r²SCAN and r²SCAN). Each charge's start came from a search of many sites, shapes and spins in r²SCAN and HSE06, on an earlier build. HSE06 relaxed those starts. To find two states that a downhill path joins, one charge's structure is then given the other charge and relaxed. Each method relaxed both states at those spins, and followed each along the line through the minima, with closed shells kept unpolarised. Lower electronic states were searched for at both minima's structures, and not at the other points. The points take a looser SCF tolerance than the default, which moved a test's energy by under 0.2 meV. Where the carrier leaves its orbital on the defect, the difference of the two curves is extended as a straight line. Levels have Kumagai and Oba's correction (Phys. Rev. B 89, 195205), and count from that method's own band edges. The ions beyond the cell are added, as a second vibration that a point charge displaces, to the relaxation energies, Huang–Rhys factors, light, barriers and cross-sections. Cross-sections follow Alkauskas, Yan and Van de Walle (Phys. Rev. B 90, 075202), on each method's anharmonic curves. All take HSE06's electron–phonon coupling with the bands within 26 meV of the edge, uncorrected for the cell's charge, and a point charge's Sommerfeld factor at HSE06's harmonic mean mass. That analysis is by our own code. There is no spin–orbit coupling, dispersion term, vibrational entropy or narrowing of the gap by vibrations.", "lab_check": {"result": "This kind missed most of the marks that were set before it was compared with measurements. Only its levels passed. The figures are HSE06's, mostly for Si, Ge and GaN, and no gate oxide or silicon nitride was checked.", "levels": "Passed in HSE06 and DD-r²SCAN, and missed in the other two. 55 of 57 were found, and missed by 0.13 eV on average (10% of the gap), and by up to 0.67. DD-r²SCAN's missed by 0.13, HISS's by 0.18 and r²SCAN's by 0.28. Differences within a host missed by 0.14 eV, which is 90% of their mean size, though those over 0.2 eV had the right sign in 93% of pairs. The only three in oxides (Ga₂O₃ and ZnO) were all about 0.4 eV too shallow (34 to 71% of their depth). HSE06's gaps of GaN and AlN are 8% too narrow, and the other hybrids' 5 to 16% too wide. Oxides' gaps may be further off.", "relaxation_energies": "Missed. 20 were too large by 0.17 eV on average (53% of the measured mean), as an offset and not a factor, and the other hybrids' were larger still. In GaN about 0.07 eV of that comes from how the measured ones are defined. Changes within a host were good to 28%, and those over 0.1 eV had the right sign in 96% of pairs. Ten phonon energies were 37% too low, largely as they leave out the ions beyond the cell.", "light": "Missed. All 16 energies were too low, by 0.45 eV on average (17%; DD-r²SCAN's missed by 12% and HISS's by 11%) and by up to 1.3 in ZnO, though changes over 0.2 eV within a host all had the right sign. Ten widths in GaN were within 11% on average, but their order was unreliable.", "cross_sections": "Missed badly. 30 of 44 got a value. The 16 that release under three times their relaxation energy were off by a median factor of 10, and by up to 10⁵. The other 14 were off by a median factor of about 6,000, and by up to 10¹⁰ or more, nearly all too low, as were all 7 at attractive centres.", "barriers": "Missed. The cross-sections' own had a value for only 11, which missed by 0.02 eV on average, or as much as their size. Of the 16 classical barriers on the curves, 8 were under 0.1 eV, and the rest were 0.12 to 2.3 eV. So a high barrier or a small cross-section here doesn't show that the real capture is slow."}, "known_error": "A random sample, of 69 levels of 25 defects, was repeated in HSE06 in a cell about twice as large, at one k-point. In gaps over 2 eV the levels moved by 0.3% of the gap on average, the relaxation energies by 1.5% of their mean and the barriers by 5% of theirs. In narrower gaps those were 1.3%, 7% and 27%, the last mostly in a few cases. Cross-sections typically moved under twofold, but at worst by over 10⁵ (in Ge). By the later, fuller set of those repeats, about one in nine distances between the minima, and one in seven Huang–Rhys factors, moved by 10% or more. Searching 26 crossings in all coordinates changed their barriers by about 20% of their mean, and lowered 5 by over 0.1 eV. In a small cell, VASP's HSE06 repeated 172 sums of the two relaxation energies to 0.3% of their mean in the wider gaps, and to 0.5% in the narrower. In one more it ended in another electronic state, and was 55% higher. A barrier that rests on an extended curve is rough. Searching 61 defects again, with three times the random moves, found a lower state at 7 of their 183 stable charges (4%).", "definitions": "Q is the mass-weighted distance along the straight line from the higher charge's minimum (x = 0) to the lower's (x = 1). A charge's relaxation energy is its energy at the other's structure above its own minimum. Its phonon energy is from the cell's curvature along Q about that minimum, and its Huang–Rhys factor counts the phonons in its relaxation. A barrier on the curves is the least classical energy at which the two states meet, with the carrier at its band's edge. Tunnelling or a crossing off the line can make a real activation energy far lower, and a repulsive centre's field adds to it. Marcus's is (released − λ)²/4λ, for the mean relaxation energy λ, where the two are within twofold. A capture is inverted if it releases more than the final charge's relaxation energy. Light's energies are vertical ones, between the level and that band's edge. They're given where they lie in the gap and both charges keep the carrier on the defect, and don't show that it glows. A width is at half height, for a Gaussian. It takes one vibration along the line for all those in the cell, and so is narrower than they would give wherever soft and stiff ones both take part. A cross-section is for direct capture by many phonons alone, into one final structure, and is the coefficient over √(3kT/m), with the density-of-states mass. It leaves out capture through excited or hydrogen-like states, other vibrations, Auger capture and light, so a real one can be far larger. The carrier is taken to be in its band, though many oxides trap holes by themselves. A host's atom between the sites, with an empty site beside it, has sometimes just swung aside by about 1 Å, with its bonds whole. A small v is a vacancy.", "notes_with_values_in_HSE06_unless_they_name_another_method": ["Some of these results are doubtful; see the notes after them."], "band_gap_eV": {"HSE06": 8.11, "DD-r²SCAN": 10.15, "HISS": 9.45, "r²SCAN": 7.15}, "level_above_valence_band_eV": {"HSE06": 6.61, "DD-r²SCAN": 7.9, "HISS": 7.37, "r²SCAN": 5.95}, "distance_between_the_minima_u½Å": {"HSE06": 3.69, "DD-r²SCAN": 4.25, "HISS": 4.38, "r²SCAN": 3.68}, "longest_move_of_an_atom_Å": {"HSE06": 0.57, "DD-r²SCAN": 0.67, "HISS": 0.7, "r²SCAN": 0.57}, "part_of_each_relaxation_energy_from_ions_beyond_the_cell_eV": 0.39, "states": [{"charge": 0, "net_spin_μB": 1, "structure_in_HSE06": "One Si lies on a 6-fold site of Al, with 5 O at 1.78 to 2.21 Å. A 4-fold site of O is empty, 1.84 Å from the Si.", "relaxation_energy_eV": {"HSE06": 1.65, "DD-r²SCAN": 1.87, "HISS": 1.88, "r²SCAN": 1.64}, "phonon_energy_meV": {"HSE06": 33, "DD-r²SCAN": 34, "HISS": 34, "r²SCAN": 33}, "Huang_Rhys_factor": {"HSE06": 41.0, "DD-r²SCAN": 46.0, "HISS": 48.0, "r²SCAN": 41.0}}, {"charge": -1, "net_spin_μB": 0, "structure_in_HSE06": "One Si lies on a 6-fold site of Al, with 4 O at 1.77 to 2.30 Å. A 4-fold site of O is empty, 1.95 Å from the Si. Of the host's other atoms, these have drawn together: Al–Al from 3.50 to 2.87 Å. Of the host's other atoms, these have drawn apart: O–Al from 1.97 to 2.71 Å.", "relaxation_energy_eV": {"HSE06": 1.38, "DD-r²SCAN": 1.45, "HISS": 1.49, "r²SCAN": 1.37}, "phonon_energy_meV": {"HSE06": 29, "DD-r²SCAN": 29, "HISS": 29, "r²SCAN": 30}, "Huang_Rhys_factor": {"HSE06": 37.0, "DD-r²SCAN": 41.0, "HISS": 41.0, "r²SCAN": 36.0}}], "electron_capture": {"reaction": "Si_Al–v_O(0) + e⁻ → Si_Al–v_O(-1)", "centre": "neutral", "energy_released_eV": {"HSE06": 1.51, "DD-r²SCAN": 2.25, "HISS": 2.08, "r²SCAN": 1.2}, "barrier_on_the_curves_eV": {"HSE06": 0.0, "r²SCAN": 0.01}, "Marcus's_barrier_eV": {"HSE06": 0.0, "DD-r²SCAN": 0.05, "HISS": 0.02, "r²SCAN": 0.01}, "emitted_light_eV": {"HSE06": 0.13, "DD-r²SCAN": 0.81, "HISS": 0.59}, "its_width_at_0_K_eV": {"DD-r²SCAN": 0.57}, "absorbed_light_that_frees_the_carrier_eV": {"HSE06": 3.15, "DD-r²SCAN": 4.12, "HISS": 3.95, "r²SCAN": 2.85}, "doubts_on_the_cross_section": "The coupling along the line is very weak, as it is where symmetry forbids it, so other vibrations, or a band just past the edge, may carry the capture.", "direct_multiphonon_cross_section_at_300_K_cm²": {"HSE06": 5.9e-17, "DD-r²SCAN": 1.9e-18, "HISS": 1.1e-17, "r²SCAN": 5.7e-17}, "its_range_among_the_hybrids_in_decades": 1.5, "in_HSE06": {"coupling_eV_per_u½Å": 0.002, "coupling_taken_at": "Si_Al–v_O(-1)", "Sommerfeld_factor_at_300_K": 1.0, "coefficient_at_300_K_cm³_per_s": 1.1e-09, "cross_section_cm²": {"150 K": 8.7e-17, "450 K": 4.6e-17}, "its_activation_energy_near_300_K_eV": -0.02}}, "hole_capture": {"reaction": "Si_Al–v_O(-1) + h⁺ → Si_Al–v_O(0)", "centre": "attractive", "energy_released_eV": {"HSE06": 6.61, "DD-r²SCAN": 7.9, "HISS": 7.37, "r²SCAN": 5.95}, "barrier_on_the_curves_eV": {"HSE06": "over 2.5", "DD-r²SCAN": "over 2.5", "HISS": "over 2.5", "r²SCAN": "over 2.5"}, "Marcus's_barrier_eV": {"HSE06": "over 2.5", "DD-r²SCAN": "over 2.5", "HISS": "over 2.5", "r²SCAN": "over 2.5"}, "emitted_light_eV": {"HSE06": 4.96, "DD-r²SCAN": 6.03, "HISS": 5.49, "r²SCAN": 4.31}, "its_width_at_0_K_eV": {"HSE06": 0.65, "DD-r²SCAN": 0.66, "HISS": 0.65, "r²SCAN": 0.65}, "absorbed_light_that_frees_the_carrier_eV": {"HSE06": 7.98, "DD-r²SCAN": 9.34, "HISS": 8.86}, "doubts_on_the_cross_section": "In HSE06 the capture releases over three times its relaxation energy, where one vibration gives far too little, and other routes usually take over. An attractive centre often captures much faster through its hydrogen-like states.", "direct_multiphonon_cross_section_at_300_K_cm²": {"HSE06": "under 1e-24", "DD-r²SCAN": "under 1e-24", "HISS": "under 1e-24", "r²SCAN": "under 1e-24"}, "in_HSE06": {"coupling_eV_per_u½Å": 0.015, "coupling_taken_at": "Si_Al–v_O(0)", "Sommerfeld_factor_at_300_K": 15.0}}, "agreement_between_methods": {"the_level_lies": {"in the gap's upper half": "HSE06, DD-r²SCAN, HISS and r²SCAN"}, "the_lower_barrier_on_the_curves_is": {"the electron's": "HSE06, DD-r²SCAN, HISS and r²SCAN"}, "the_electron's_capture_is": {"inverted": "HSE06, DD-r²SCAN and HISS", "not inverted": "r²SCAN"}, "the_hole's_capture_is": {"inverted": "HSE06, DD-r²SCAN, HISS and r²SCAN"}, "range_of_λ_among_the_hybrids_as_percent_of_its_mean": 10}, "atoms_in_HSE06": {"orbital_that_takes_the_carrier": "By Löwdin's projections at x = 0.4 and one k-point, which can make like atoms differ, it has 33% on Si1 (mostly s), 16% on Al1 (mostly p) and 13% on Al3 (mostly p), and 1% on the half of the atoms that is furthest from the defect.", "bonds_and_near_distances_that_change_most_Å_from_0_to_-1": ["O8–Al1 2.049 → 2.714", "Al2–Al1 3.401 → 2.866", "Al1–Si1 3.112 → 2.654", "Al1–O6 2.020 → 2.379", "O4–Si1 2.141 → 2.316", "Al3–Al1 2.681 → 2.514", "Al1–O7 1.875 → 2.027", "O8–Al4 1.952 → 1.862", "O5–Si1 2.210 → 2.296"], "shortest_distances_between_a_vacancy's_neighbours_Å": ["Al–Al 2.68 → 2.51 (2.79 in the perfect crystal)", "Al–Al 2.68 → 2.59 (2.65 in the perfect crystal)", "Al–Si 2.78 → 2.94 (2.79 in the perfect crystal)", "Al–Si 3.11 → 2.65 (3.22 in the perfect crystal)", "Al–Al 3.40 → 2.87 (3.50 in the perfect crystal)", "Al–Si 3.48 → 3.61 (3.50 in the perfect crystal)"], "columns": "atom | place at x = 0, in Å from the defect's middle | move to x = 1, in Å | moments at x = 0 and 1, in μB | Bader charges likewise", "nearest_atoms": ["Si1 | -0.47 0.70 -0.36 | -0.13 0.09 0.07 | 0.22 0.00 | 1.89 1.69", "Al1 | -0.38 -2.01 1.17 | 0.13 0.39 -0.39 | 0.18 0.00 | 1.88 1.19", "O1 | -2.10 0.63 0.34 | -0.16 0.08 -0.01 | 0.03 0.00 | -1.73 -1.75", "O2 | 0.25 2.19 0.36 | -0.01 0.03 0.01 | 0.04 0.00 | -1.73 -1.74", "O3 | -1.15 1.89 -1.73 | -0.03 0.01 0.02 | 0.01 0.00 | -1.71 -1.72", "Al2 | 1.88 -0.64 -0.97 | -0.01 -0.04 0.07 | 0.04 0.00 | 2.54 2.52", "Al3 | 1.92 -0.75 1.71 | 0.03 -0.07 -0.02 | 0.14 0.00 | 2.43 2.48", "O4 | -1.23 -0.60 -1.89 | -0.06 -0.04 -0.09 | 0.03 0.00 | -1.70 -1.70", "O5 | 1.07 0.68 -1.94 | -0.02 -0.03 0.06 | 0.04 0.00 | -1.70 -1.69", "O6 | 1.03 -2.10 2.61 | 0.07 -0.01 0.06 | 0.06 0.00 | -1.77 -1.73", "O7 | 0.28 -3.57 0.37 | -0.01 0.04 -0.02 | 0.02 0.00 | -1.74 -1.74", "O8 | -1.17 -3.32 2.53 | -0.03 -0.05 0.09 | 0.00 0.00 | -1.72 -1.71", "Al4 | -0.43 -2.09 3.85 | 0.02 -0.03 -0.11 | 0.00 0.00 | 2.59 2.59"]}, "curves_in_HSE06": {"columns": "x | Q in u½Å | the cell's energy in eV above its own minimum, of Si_Al–v_O(0) | of Si_Al–v_O(-1). Brackets mark a point that the curve leaves out, as one charge's electrons are changing their state there or before it, and a dash one that wasn't obtained.", "points": ["-0.82 | -3.02 | 2.688 | (4.901)", "-0.67 | -2.47 | 1.476 | (3.579)", "-0.50 | -1.83 | 0.663 | 2.547", "-0.31 | -1.15 | 0.219 | 1.794", "0.00 | 0.00 | 0.000 | 0.981", "0.20 | 0.74 | 0.062 | 0.642", "0.40 | 1.47 | 0.224 | 0.382", "0.60 | 2.21 | 0.472 | 0.184", "0.80 | 2.95 | 0.811 | 0.050", "1.00 | 3.69 | 1.254 | 0.000", "1.34 | 4.95 | 2.313 | 0.186", "1.60 | 5.90 | 3.420 | 0.631", "1.87 | 6.88 | 4.868 | 1.423", "2.13 | 7.87 | 6.678 | 2.615"]}, "host_crystal": {"primitive_cell_Å": ["-4.7596 0.0000 0.0000", "2.3798 -4.1219 0.0000", "-2.3798 1.3740 4.3321"], "supercell_matrix": [[-2, -3, -1], [0, 2, -1], [3, 0, -1]], "nearest_image_Å": 12.7, "means_over_directions_in_r²SCAN": {"optical_permittivity": 3.1, "static_permittivity": 10.1, "mean_longitudinal_optical_phonon_meV": 108}, "masses_of_one_band_and_valley_in_HSE06": {"electron": {"density_of_states": 0.38, "harmonic_mean": 0.38}, "hole": {"density_of_states": 2.1, "harmonic_mean": 0.9}}}, "notes_on_the_results": {"notes_with_values_in_HSE06_unless_they_name_another_method": ["Si_Al–v_O(0) is never the lowest charge (a negative U), by at least 0.22 eV: +1 and -1 are equal at 6.28 eV from the valence band's edge.", "This Si_Al–v_O(-1) lies 0.55 eV above the lowest that was found at that charge, and so is metastable. The level between the two charges' lowest states is at 6.06 eV from the valence band's edge.", "In DD-r²SCAN and HISS an atom moves by over 0.6 Å, so one straight vibration describes the change only roughly."]}, "run_times": ["HSE06 relaxation and search for lower electronic states in our DFT code, 4 runs (189 atoms): 20 to 28 s each on one H100.", "HSE06 in our DFT code: both charges' relaxations, the points of both curves, and the searches for lower electronic states (189 atoms): 154 s on one H100.", "HSE06 relaxation of the perfect supercell, and band edges in the primitive cell, in our DFT code (190 atoms): 22 s on one H200.", "HSE06 electron–phonon couplings with the band edges in our DFT code (189 atoms): 108 s on one H100.", "DD-r²SCAN in our DFT code: both charges' relaxations, the points of both curves, and the searches for lower electronic states (189 atoms): 223 s on one H100.", "DD-r²SCAN relaxation of the perfect supercell, and band edges in the primitive cell, in our DFT code (190 atoms): 14 s on one H200.", "HISS in our DFT code: both charges' relaxations, the points of both curves, and the searches for lower electronic states (189 atoms): 257 s on one H100.", "HISS relaxation of the perfect supercell, and band edges in the primitive cell, in our DFT code (190 atoms): 28 s on one H200.", "r²SCAN in our DFT code: both charges' relaxations, the points of both curves, and the searches for lower electronic states (189 atoms): 721 s on 32 vCPUs (AMD EPYC 9755).", "r²SCAN relaxation of the perfect supercell, and band edges in the primitive cell, in our DFT code (190 atoms): 12 s on 32 vCPUs (AMD EPYC)."]}